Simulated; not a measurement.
{"formula": "ScRhAl5", "space_group": "P4/mmm", "property": "Bader charges", "method": {"name": "r²SCAN, with Bader's analysis of the density", "program": "our DFT code", "known_error": "In our tests on over 100 crystals, our DFT code's and VASP's mean charges of an element differed by 0.01 e in the median, and by about 0.3 e at most, in perchlorates, where our DFT code's match a calculation with all the electrons."}, "notes": ["Sites are numbered by element in the order of the structure's list, and are given only where an element's atoms differ by 0.05 e or more.", "A Bader charge is not an oxidation state: in a salt it's usually smaller, and in an alloy it also counts how the atoms share the space.", "Our own script averages the atoms' charges, and gives any maximum of the density on a bond between two like atoms of a non-metal or metalloid to those atoms.", "Electrons between the atoms, as in an electride, count as an atom's unless the density has a maximum there."], "values": {"mean_charges_e": {"Sc": 1.33, "Rh": -4.47, "Al": 0.63}, "charges_of_unlike_sites_e": {"Al1": -0.63, "Al2": 0.94}, "mean_basin_volumes_Å3": {"Sc": 11.5, "Rh": 36.4, "Al": 14.0}}, "structure": {"cell": {"a": 4.194, "c": 6.712}, "sites": [["Sc", "1a", 0, 0, 0], ["Rh", "1b", 0, 0, 0.5], ["Al", "1c", 0.5, 0.5, 0], ["Al", "4i", 0, 0.5, 0.2973]], "relaxed_in": "r²SCAN", "starting_structure": "a calculated one from the Open Quantum Materials Database"}, "ground_state": {"method": "r²SCAN", "program": "our DFT code", "energy_above_hull_meV_per_atom": 0, "magnetic_order": "none"}, "run_times": {"this_property": ["Our DFT code, r²SCAN single point with Bader charges (7 atoms, 720 k-points): 15 s on 4 vCPUs (AMD EPYC)."]}}